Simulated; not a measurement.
{"material": "amorphous SiO₂/largely crystalline HfO₂ with an oxide layer of 75% Be and 25% Ti", "family": "dipole layers between amorphous silica and largely crystalline hafnia", "design": {"dopant": "Ti", "codopant": "Be", "share": 75}, "added_cations_1e14_per_cm2": {"Be": 5.44, "Ti": 1.81}, "method": "Learned potentials made this structure. NEP89 quenched the two films, and PET-MAD relaxed them, and then, with every mass set to 25 u, melted the middle of the stack at 5000 K, held it at 3200 K for 4.5 ps, cooled it to 1400 K in 9 ps and then to 100 K, and relaxed it. r²SCAN at 500 eV (PAW, Γ point, dipole correction) then relaxed it for up to 12 steps, towards 0.12 eV/Å. Atoms tagged 0 stayed where the potentials put them, and those tagged 2 moved as one body. The undoped stacks' and crystalline oxides' values were calculated beforehand in the DFT code, with the same PAW files. A threshold shift is the vacuum step of a blank, which is the same stack with a layer of HfO₂, less this stack's.", "check_against_measurements": "This method missed its check: for six elements, differences between mean shifts were 0.32 V off, where 0.25 was allowed and predicting no change gives 0.44. That supports a large change's direction, and not its size. The other quantities are unchecked. No measured shift was compared for Be. Measured with Ti alone, in other stacks: about +0.25 V for 1 nm of its oxide (Maeng et al., Applied Physics Letters 96, 082905, 2010).", "limits": "There is no silicon channel, gate metal or fixed charge, and the layer was put at the interface by hand. The potentials have no explicit long-range electrostatics. PET-MAD's energies favour large dipoles more than r²SCAN's do, so it probably exaggerates differences between layers. The slab's free faces can set its gap. The melt's height is fixed by an assumed volume for each oxide, which the added thickness mostly repeats.", "note": "This is one small glass. Its step scatters from glass to glass by 0.6 to 1.2 V, depending on the layer, so only the mean of many is a prediction. A state's shares are as the DFT code divides it among the atoms, and another division would give other shares.", "zero_of_the_shifts": "The blank only adds HfO₂ to HfO₂, which should shift nothing, yet its vacuum step lies 0.26 ± 0.05 V from that of the stack with no layer, for an unknown cause. So the zero of these shifts is unsure by about that much, and those from the blank were mostly more negative than the measured ones.", "threshold_shift_of_all_cells_V": {"mean": 0.125, "standard_error": 0.074, "cells": 128, "mean_from_the_stack_with_no_layer": 0.389}, "r2SCAN": {"vacuum_step_hafnia_less_silica_eV": -2.404, "slab_gap_eV": 3.011, "highest_filled_state_shares": {"O": 0.94, "Si": 0.03, "Hf": 0.0, "Be": 0.02, "Ti": 0.0}, "lowest_empty_state_shares": {"O": 0.21, "Si": 0.0, "Hf": 0.03, "Be": 0.02, "Ti": 0.74}, "threshold_shift_V": 0.579, "largest_force_left_eV_per_angstrom": 0.064, "dopants": {"Be": {"effective_coordination_number": 3.08, "oxygen_bond_angstrom": 1.571, "share_of_its_oxygens_on_Si": 0.38, "share_of_its_oxygens_on_Hf": 0.69}, "Ti": {"effective_coordination_number": 4.91, "oxygen_bond_angstrom": 1.923, "share_of_its_oxygens_on_Si": 0.0, "share_of_its_oxygens_on_Hf": 0.91}}, "Si_O_Si_bridges": 44, "oxygens_on_one_Si": 8, "O_O_bonds": 0}, "structure_from_the_learned_potentials": {"cell_angstrom": [10.5, 10.5, 28.0], "elements": "O Si O O O O O O Si Si O O O Si O O O Si O O Si O O O Si Si O Si Si Si Si O O O O O O Si Si O Si O Si O O O O O Si Si O O O Si O O O Si O O Si O Si O O Si Si O O O O O Hf O O O Hf O O O O O O O O O Hf O Hf O O O O O O O Hf O O O O O Hf O Hf O O O Hf O Hf Hf Hf O O O Hf O Hf Hf O O O Hf Hf O Hf O Hf O O Hf O O O Hf O Hf Hf Hf O Hf O O Be Be O Be Ti O O O O Be O O Be Be O Ti O O", "tags": "110000110001111101010001101100011000100010010101110001001001010101101000212111222211222212122122111221111212222212121111211221222122111112122111111111111111111111", "positions_angstrom": [[9.188, 3.902, 12.197], [0.768, 1.187, 9.597], [7.84, 9.416, 5.966], [8.157, 5.403, 7.755], [1.144, 0.239, 6.213], [3.814, 4.537, 5.953], [6.639, 8.787, 10.584], [6.662, 0.836, 10.03], [5.002, 1.686, 6.488], [2.759, 5.348, 6.916], [5.724, 2.92, 5.742], [3.706, 1.136, 12.006], [4.311, 9.948, 10.122], [4.656, 2.415, 12.188], [7.586, 5.886, 11.249], [5.688, 7.152, 12.446], [7.448, 3.324, 9.264], [9.077, 5.338, 11.44], [1.737, 1.59, 8.335], [2.733, 9.246, 12.299], [8.158, 5.497, 6.128], [0.932, 2.723, 6.015], [3.029, 6.828, 6.334], [9.542, 5.04, 9.931], [9.598, 8.136, 12.018], [9.995, 9.21, 9.018], [9.651, 8.562, 10.461], [10.43, 2.824, 12.119], [6.322, 9.556, 6.532], [4.019, 7.942, 6.95], [8.679, 4.283, 8.806], [5.187, 5.623, 10.347], [0.062, 9.079, 12.843], [1.177, 5.092, 6.815], [6.14, 9.698, 8.15], [0.122, 8.522, 5.97], [10.062, 1.489, 12.933], [4.744, 5.787, 8.812], [5.435, 4.437, 6.197], [9.903, 0.354, 9.068], [6.055, 5.717, 11.745], [5.652, 0.36, 5.872], [0.051, 3.935, 6.593], [2.582, 5.356, 14.466], [9.838, 3.474, 7.987], [5.244, 2.817, 10.698], [8.956, 8.503, 8.006], [1.743, 0.242, 10.475], [3.142, 10.334, 11.215], [6.187, 2.279, 9.46], [4.578, 7.365, 8.387], [5.369, 8.294, 6.118], [9.338, 4.465, 5.639], [6.525, 8.508, 12.17], [8.583, 6.984, 5.728], [2.973, 9.179, 6.86], [0.303, 2.413, 10.58], [1.333, 9.26, 6.817], [5.412, 1.902, 8.034], [1.093, 3.694, 12.866], [9.041, 8.372, 6.384], [5.722, 2.062, 13.433], [1.845, 1.586, 6.715], [9.932, 6.536, 12.134], [5.596, 4.886, 7.759], [2.438, 3.921, 13.745], [5.891, 9.933, 9.716], [3.397, 1.702, 6.306], [8.071, 8.254, 12.783], [3.217, 5.222, 8.499], [0.969, 8.95, 8.373], [6.674, 5.241, 5.498], [6.515, 7.803, 22.075], [2.266, 0.491, 16.958], [10.472, 6.065, 22.449], [1.375, 2.604, 18.095], [5.111, 7.716, 18.22], [1.307, 7.786, 15.942], [2.413, 9.561, 22.496], [5.218, 9.552, 22.445], [2.732, 4.305, 20.672], [0.012, 4.316, 20.485], [4.633, 9.643, 18.669], [2.148, 2.834, 15.02], [2.414, 6.055, 22.49], [7.988, 0.806, 20.684], [6.514, 0.804, 22.072], [7.66, 9.557, 22.502], [10.466, 4.304, 18.189], [0.019, 0.808, 20.488], [3.702, 4.363, 16.897], [10.464, 2.568, 22.439], [2.738, 0.806, 20.681], [0.783, 4.593, 16.33], [5.269, 7.798, 20.487], [7.99, 7.81, 20.691], [5.845, 0.135, 14.692], [9.95, 2.401, 15.54], [10.032, 0.204, 16.743], [5.261, 4.302, 20.479], [2.408, 2.56, 22.491], [7.862, 0.834, 15.298], [5.502, 0.988, 18.345], [7.137, 8.108, 17.905], [9.963, 0.477, 14.624], [0.02, 7.822, 20.496], [7.347, 0.622, 17.772], [7.984, 4.312, 20.679], [3.852, 6.055, 20.962], [7.655, 2.557, 22.49], [9.102, 6.06, 20.975], [1.264, 4.309, 22.069], [3.031, 2.363, 16.859], [5.267, 0.799, 20.484], [1.545, 9.359, 18.603], [5.217, 6.048, 22.441], [2.407, 6.0, 16.375], [9.541, 7.726, 17.02], [0.562, 0.614, 18.384], [0.398, 7.804, 18.527], [5.213, 2.556, 22.438], [7.938, 6.501, 15.395], [6.52, 2.977, 17.952], [1.27, 7.81, 22.079], [1.265, 0.809, 22.073], [4.109, 6.099, 18.94], [3.854, 9.556, 20.967], [7.66, 6.054, 22.5], [9.098, 2.561, 20.965], [9.257, 6.044, 18.865], [10.47, 9.568, 22.46], [3.848, 2.556, 20.961], [4.069, 2.484, 18.792], [6.31, 5.84, 17.702], [3.691, 7.645, 16.77], [8.121, 2.444, 16.722], [9.242, 8.954, 15.027], [6.51, 4.305, 22.067], [8.282, 9.561, 16.942], [9.106, 9.561, 20.979], [2.739, 7.808, 20.684], [5.122, 4.359, 18.356], [9.342, 2.567, 18.576], [1.354, 6.049, 18.242], [7.984, 4.935, 15.466], [7.892, 8.04, 14.69], [4.041, 9.783, 15.095], [1.52, 9.409, 13.169], [8.04, 6.455, 17.401], [3.667, 3.555, 12.797], [8.694, 4.579, 16.893], [4.837, 1.359, 16.458], [7.278, 3.636, 15.097], [0.652, 3.299, 15.518], [6.803, 8.996, 15.428], [6.064, 4.535, 12.8], [6.442, 3.453, 13.807], [10.319, 8.06, 15.702], [1.386, 10.104, 14.627], [2.594, 9.426, 15.972], [5.964, 9.798, 12.928], [9.424, 9.554, 18.878]]}, "structure_after_r2SCAN": {"cell_angstrom": [10.5, 10.5, 28.0], "elements": "O Si O O O O O O Si Si O O O Si O O O Si O O Si O O O Si Si O Si Si Si Si O O O O O O Si Si O Si O Si O O O O O Si Si O O O Si O O O Si O O Si O Si O O Si Si O O O O O Hf O O O Hf O O O O O O O O O Hf O Hf O O O O O O O Hf O O O O O Hf O Hf O O O Hf O Hf Hf Hf O O O Hf O Hf Hf O O O Hf Hf O Hf O Hf O O Hf O O O Hf O Hf Hf Hf O Hf O O Be Be O Be Ti O O O O Be O O Be Be O Ti O O", "tags": "110000110001111101010001101100011000100010010101110001001001010101101000212111222211222212122122111221111212222212121111211221222122111112122111111111111111111111", "positions_angstrom": [[9.154, 3.924, 12.14], [0.761, 1.202, 9.575], [7.84, 9.416, 5.966], [8.157, 5.403, 7.755], [1.144, 0.239, 6.213], [3.814, 4.537, 5.953], [6.639, 8.752, 10.513], [6.702, 0.823, 10.017], [5.002, 1.686, 6.488], [2.759, 5.348, 6.916], [5.724, 2.92, 5.742], [3.712, 1.102, 11.996], [4.314, 9.985, 10.064], [4.653, 2.395, 12.07], [7.579, 5.941, 11.236], [5.682, 7.192, 12.432], [7.448, 3.324, 9.264], [9.062, 5.375, 11.412], [1.737, 1.59, 8.335], [2.772, 9.174, 12.192], [8.158, 5.497, 6.128], [0.932, 2.723, 6.015], [3.029, 6.828, 6.334], [9.538, 5.081, 9.911], [9.609, 8.143, 11.977], [9.995, 9.21, 9.018], [9.628, 8.535, 10.429], [10.427, 2.889, 11.99], [6.322, 9.556, 6.532], [4.019, 7.942, 6.95], [8.679, 4.283, 8.806], [5.18, 5.63, 10.345], [0.1, 9.116, 12.741], [1.177, 5.092, 6.815], [6.14, 9.698, 8.15], [0.122, 8.522, 5.97], [10.111, 1.504, 12.725], [4.744, 5.787, 8.812], [5.435, 4.437, 6.197], [9.903, 0.354, 9.068], [6.044, 5.758, 11.725], [5.652, 0.36, 5.872], [0.051, 3.935, 6.593], [2.703, 5.444, 14.157], [9.838, 3.474, 7.987], [5.248, 2.797, 10.611], [8.956, 8.503, 8.006], [1.725, 0.277, 10.488], [3.145, 10.326, 11.161], [6.216, 2.255, 9.422], [4.578, 7.365, 8.387], [5.369, 8.294, 6.118], [9.338, 4.465, 5.639], [6.526, 8.523, 12.097], [8.583, 6.984, 5.728], [2.973, 9.179, 6.86], [0.309, 2.501, 10.459], [1.333, 9.26, 6.817], [5.412, 1.902, 8.034], [1.073, 3.789, 12.734], [9.041, 8.372, 6.384], [5.725, 2.102, 13.316], [1.845, 1.586, 6.715], [9.934, 6.549, 12.135], [5.596, 4.886, 7.759], [2.496, 4.003, 13.48], [5.899, 9.939, 9.697], [3.397, 1.702, 6.306], [8.078, 8.286, 12.722], [3.217, 5.222, 8.499], [0.969, 8.95, 8.373], [6.674, 5.241, 5.498], [6.751, 7.845, 21.77], [2.382, 0.644, 16.688], [10.707, 6.106, 22.144], [1.556, 2.704, 17.835], [5.296, 7.752, 17.911], [1.414, 7.767, 15.649], [2.649, 9.602, 22.191], [5.454, 9.594, 22.14], [2.968, 4.347, 20.367], [0.248, 4.358, 20.18], [4.787, 9.678, 18.375], [2.287, 2.904, 14.744], [2.65, 6.097, 22.185], [8.223, 0.848, 20.379], [6.749, 0.846, 21.767], [7.895, 9.599, 22.197], [10.656, 4.339, 17.887], [0.254, 0.849, 20.184], [3.898, 4.433, 16.582], [10.7, 2.61, 22.134], [2.973, 0.847, 20.376], [0.934, 4.646, 16.026], [5.504, 7.839, 20.182], [8.226, 7.852, 20.386], [5.923, 0.182, 14.549], [10.091, 2.456, 15.268], [10.091, 0.333, 16.5], [5.497, 4.344, 20.174], [2.643, 2.602, 22.186], [7.968, 0.852, 15.026], [5.652, 1.043, 18.06], [7.34, 8.1, 17.713], [10.052, 0.473, 14.382], [0.256, 7.863, 20.191], [7.483, 0.636, 17.52], [8.22, 4.353, 20.374], [4.088, 6.096, 20.657], [7.891, 2.599, 22.185], [9.338, 6.102, 20.67], [1.5, 4.351, 21.764], [3.182, 2.466, 16.564], [5.503, 0.841, 20.179], [1.739, 9.354, 18.041], [5.453, 6.09, 22.136], [2.571, 6.044, 16.065], [9.695, 7.718, 16.759], [0.728, 0.711, 18.055], [0.587, 7.804, 18.206], [5.448, 2.597, 22.133], [8.083, 6.512, 15.145], [6.705, 2.997, 17.709], [1.506, 7.852, 21.774], [1.5, 0.851, 21.768], [4.322, 6.14, 18.644], [4.089, 9.598, 20.662], [7.896, 6.095, 22.195], [9.333, 2.602, 20.66], [9.45, 6.07, 18.584], [10.705, 9.61, 22.155], [4.084, 2.598, 20.656], [4.241, 2.553, 18.498], [6.462, 5.877, 17.331], [3.816, 7.673, 16.524], [8.295, 2.439, 16.454], [9.322, 8.976, 14.848], [6.746, 4.346, 21.762], [8.427, 9.569, 16.74], [9.342, 9.602, 20.674], [2.974, 7.85, 20.379], [5.315, 4.403, 18.044], [9.552, 2.574, 18.316], [1.545, 6.057, 17.961], [8.109, 4.941, 15.223], [7.953, 8.068, 14.502], [4.12, 9.823, 14.986], [1.582, 9.379, 13.072], [8.214, 6.454, 17.13], [3.667, 3.602, 12.496], [8.863, 4.599, 16.636], [4.984, 1.433, 16.182], [7.394, 3.632, 14.907], [0.773, 3.365, 15.191], [6.87, 9.013, 15.287], [6.053, 4.593, 12.785], [6.477, 3.462, 13.681], [10.429, 8.051, 15.427], [1.466, 10.126, 14.486], [2.677, 9.444, 15.866], [5.982, 9.852, 12.786], [9.652, 9.574, 18.592]]}, "run_times": ["melt and quench of 2 cells with the learned potential PET-MAD, 64 runs (162 atoms): 3,351 to 7,059 s each on 4 vCPUs (AMD EPYC).", "r²SCAN relaxation, 128 runs (162 atoms): 124 to 1,234 s each on 16 vCPUs (AMD EPYC, Intel Xeon).", "HSE06 single point, 4 runs (162 atoms): 381 to 1,154 s each on 16 vCPUs (AMD EPYC, Intel Xeon)."]}